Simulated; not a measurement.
{"formula": "Cr2(PO4)Br", "space_group": "P2_1/c", "property": "band gap and magnetic moments under pressure", "method": {"name": "r²SCAN+U (U = 1 eV on Cr), from cells of slightly less and more volume with the shape and atoms relaxed, at 0 K", "program": "dft", "known_error": "In our tests of r²SCAN on nine mostly stiff crystals without moments, the gap's dE/d ln V was on average 1.0 eV from the measured one and its dE/dP 7 meV per GPa, though a soft crystal's error per GPa can be many times that, and those tests say nothing of a magnet's slopes."}, "notes": ["The remaining notes are on the crystal's structure and ground state.", "In our tests on oxides, the gap in r²SCAN with a U missed measured ones by 0.5 eV on average, and was about as often too wide as too narrow.", "r²SCAN+U can choose the wrong magnetic order, or give one to a crystal that really has none."], "caution": "Some of these results are doubtful; see the notes after them.", "structure": {"cell": {"a": 6.405, "b": 11.63, "c": 6.228, "beta": 90.7}, "sites": [["Cr", "4e", 0.031, 0.103, 0.1529], ["Cr", "4e", 0.3569, 0.6125, 0.9952], ["P", "4e", 0.1435, 0.1284, 0.634], ["O", "4e", 0.0418, 0.6164, 0.0298], ["O", "4e", 0.0853, 0.0612, 0.8396], ["O", "4e", 0.189, 0.2519, 0.6813], ["O", "4e", 0.3346, 0.0665, 0.5311], ["Br", "4e", 0.3742, 0.6658, 0.5018]], "relaxed_in": "r²SCAN+U (U = 1 eV on Cr)", "starting_structure": "a calculated one from the Materials Project"}, "values": {"gap_slope_with_pressure_meV_per_GPa": null, "gap_slope_with_log_volume_eV": null, "least_direct_gap_slope_with_log_volume_eV": null, "log_moment_slope_with_log_volume": 0.07, "hydrostatic_bulk_modulus_GPa": 64.7}, "ground_state": {"method": "r²SCAN+U", "program": "dft", "energy_above_hull_meV_per_atom": 12, "band_gap_eV": 1.95, "magnetic_order": "antiferromagnetic"}, "notes_on_the_results": {"notes": ["With 2% less and more volume (steps of 0.02 in ln V), and the shape and atoms relaxed, in the same magnetic order, the pressure changes by +1.39 and −1.20 GPa, which is a bulk modulus of 64.7 GPa. Each 1% of volume changes a by 0.21%, b by 0.36% and c by 0.42%, and the angles too.", "The r²SCAN+U gap changes by 0 meV when squeezed and by −11 meV when stretched. Those make no single slope. The squeezed side alone gives a dE/d ln V of −0.02 eV and the stretched side −0.54, and neither counts as a result.", "The least direct gap changes by +2 meV when squeezed and by −13 meV when stretched. Those make no single slope. The squeezed side alone gives a dE/d ln V of −0.08 eV and the stretched side −0.63, and neither counts as a result.", "The integral of the spin density's size, which is 1.01 μB per atom, changes by −0.16% when squeezed and by +0.13% when stretched, so d ln m/d ln V is 0.07."]}, "run_times": {"this_property": ["r²SCAN+U relaxation in a fixed cell, 9 runs (64 atoms, 54 k-points, spin-polarised): from 2.1 min (2 steps) to 6.0 min (6 steps) on 16 vCPUs (AMD EPYC), summing to 40 min.", "r²SCAN+U single point with band energies, 3 runs (64 atoms, 54 k-points, bands at 25 k-points, spin-polarised): 2.3 to 3.3 min each on 16 vCPUs (AMD EPYC), summing to 8.1 min.", "Together these used 13 vCPU-hours."]}}